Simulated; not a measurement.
{"formula": "Bi12SiO20", "space_group": "I23", "property": "formation and cohesive energy", "units": {"formation energy": "eV per atom", "cohesive energy": "eV per atom"}, "notes": ["The measured volume is a single paper's, mostly at room temperature, and other papers' can differ from it by 1 or 2%.", "These energies are for 0 K, without zero-point motion, and without spin–orbit coupling unless their method names it.", "The starting structure is a measured one from the Crystallography Open Database, with 33 atoms in the primitive cell.", "A method without structure_from relaxed the crystal itself. Its time sums all of its runs on this crystal, with any search of magnetic orders. A method with structure_from starts from that ground state, whose runs its time leaves out, and so does one with relaxed_again_from, which then relaxes the crystal by its own method. Runs on elements and free atoms, which many crystals share, are mostly left out too. Machines differ, so like runs' times can differ severalfold. K-points are counted before symmetry."], "calculated": {"the local density approximation": [{"method": "LDA", "program": "our DFT code", "notes": ["Its PAW files were made for PBE, and in tests two programs' LDA formation energies typically differed by 0.01 eV per atom, and by 0.02 in oxides."], "values": {"formation energy": -1.63}, "volume_above_measured_percent": -4.6, "vCPU_hours": 0.57, "longest_run": "Our DFT code, LDA relaxation (33 atoms, 3×3×3 k-mesh, 10 steps): 3.8 min on 4 vCPUs (Intel Xeon)"}], "GGAs": [{"method": "BLYP", "program": "our DFT code", "values": {"formation energy": -1.353}, "volume_above_measured_percent": 11.9, "vCPU_hours": 0.79, "longest_run": "Our DFT code, BLYP relaxation (33 atoms, 3×3×3 k-mesh, 15 steps): 4.1 min on 4 vCPUs (Intel Xeon)"}, {"method": "PBE", "program": "VASP 6.6.1", "values": {"formation energy": -1.341}, "volume_above_measured_percent": 5.4}, {"method": "PBE", "program": "our DFT code", "values": {"formation energy": -1.346}, "volume_above_measured_percent": 5.3, "vCPU_hours": 0.78, "longest_run": "Our DFT code, PBE relaxation (33 atoms, 3×3×3 k-mesh, 10 steps): 2.8 min on 4 vCPUs (Intel Xeon)"}, {"method": "PBEsol", "program": "our DFT code", "values": {"formation energy": -1.416}, "volume_above_measured_percent": -0.9, "vCPU_hours": 0.73, "longest_run": "Our DFT code, PBEsol relaxation (33 atoms, 3×3×3 k-mesh, 10 steps): 4.2 min on 4 vCPUs (Intel Xeon)"}, {"method": "PBEsol", "program": "VASP 6.6.1", "values": {"formation energy": -1.413}, "volume_above_measured_percent": -0.8}, {"method": "revPBE", "program": "our DFT code", "values": {"formation energy": -1.215}, "volume_above_measured_percent": 9.2, "vCPU_hours": 0.8, "longest_run": "Our DFT code, revPBE relaxation (33 atoms, 3×3×3 k-mesh, 12 steps): 3.4 min on 4 vCPUs (Intel Xeon)"}, {"method": "RPBE", "program": "our DFT code", "values": {"formation energy": -1.21}, "volume_above_measured_percent": 10.8, "vCPU_hours": 0.74, "longest_run": "Our DFT code, RPBE relaxation (33 atoms, 3×3×3 k-mesh, 13 steps): 3.8 min on 4 vCPUs (Intel Xeon)"}], "GGAs with dispersion forces": [{"method": "BEEF-vdW", "program": "VASP 6.6.1", "values": {"formation energy": -1.387}, "volume_above_measured_percent": 7.0}, {"method": "optB86b-vdW", "program": "VASP 6.6.1", "values": {"formation energy": -1.497}, "volume_above_measured_percent": 0.5}, {"method": "optB88-vdW", "program": "VASP 6.6.1", "values": {"formation energy": -1.54}, "volume_above_measured_percent": 2.2}, {"method": "PBE+D3", "program": "our DFT code", "values": {"formation energy": -1.427}, "volume_above_measured_percent": 0.7, "vCPU_hours": 0.61, "longest_run": "Our DFT code, PBE+D3 relaxation (33 atoms, 3×3×3 k-mesh, 9 steps): 2.5 min on 4 vCPUs (Intel Xeon)"}, {"method": "rev-vdW-DF2", "program": "VASP 6.6.1", "values": {"formation energy": -1.481}, "volume_above_measured_percent": 1.3}, {"method": "revPBE+D3", "program": "our DFT code", "values": {"formation energy": -1.373}, "volume_above_measured_percent": 0.0, "vCPU_hours": 0.64, "longest_run": "Our DFT code, revPBE+D3 relaxation (33 atoms, 3×3×3 k-mesh, 9 steps): 2.6 min on 4 vCPUs (Intel Xeon)"}, {"method": "rVV10", "program": "VASP 6.6.1", "values": {"formation energy": -1.519}, "volume_above_measured_percent": 4.2}, {"method": "vdW-DF-cx", "program": "VASP 6.6.1", "values": {"formation energy": -1.451}, "volume_above_measured_percent": -1.0}, {"method": "vdW-DF2", "program": "VASP 6.6.1", "values": {"formation energy": -1.54}, "volume_above_measured_percent": 11.8}, {"method": "vdW-DF3-opt2", "program": "VASP 6.6.1", "values": {"formation energy": -1.513}, "volume_above_measured_percent": 0.6}], "meta-GGAs": [{"method": "LAK", "program": "VASP 6.6.1", "values": {"formation energy": -1.477}, "volume_above_measured_percent": 6.3}, {"method": "MS2", "program": "VASP 6.6.1", "values": {"formation energy": -1.367}, "volume_above_measured_percent": -0.6}, {"method": "revTPSS", "program": "VASP 6.6.1", "notes": ["In our tests this functional took one or more elements, which it isn't run on, to energies that seem too low by over 0.1 eV per atom. A compound could do the same."], "values": {"formation energy": -1.404}, "volume_above_measured_percent": -0.2}, {"method": "r²SCAN", "program": "our DFT code", "values": {"formation energy": -1.469, "cohesive energy": 4.16}, "volume_above_measured_percent": 1.3, "vCPU_hours": 0.75, "longest_run": "Our DFT code, r²SCAN single point (33 atoms, 3×3×3 k-mesh, spin-polarised): 86 s on 4 vCPUs (AMD EPYC)"}, {"method": "r²SCAN", "program": "VASP 6.6.1", "values": {"formation energy": -1.466, "cohesive energy": 4.13}, "volume_above_measured_percent": 1.4}, {"method": "r²SCAN", "program": "ABINIT 10.8.3", "notes": ["With this program's PAW files, the formation energies of some oxides, nitrides and fluorides lay 0.04 to 0.07 eV per atom from another program's in tests."], "values": {"formation energy": -1.463}, "volume_above_measured_percent": 1.3}, {"method": "r²SCAN+D3", "program": "our DFT code", "values": {"formation energy": -1.511}, "volume_above_measured_percent": -0.7, "vCPU_hours": 0.76, "longest_run": "Our DFT code, r²SCAN+D3 single point (33 atoms, 3×3×3 k-mesh, spin-polarised): 2.2 min on 4 vCPUs (Intel Xeon)"}, {"method": "r²SCAN+D4", "program": "our DFT code", "values": {"formation energy": -1.522}, "volume_above_measured_percent": -0.3, "vCPU_hours": 0.79, "longest_run": "Our DFT code, r²SCAN+D4 single point (33 atoms, 3×3×3 k-mesh, spin-polarised): 2.2 min on 4 vCPUs (Intel Xeon)"}, {"method": "r²SCAN+rVV10", "program": "our DFT code", "values": {"formation energy": -1.533, "cohesive energy": 4.33}, "volume_above_measured_percent": -1.0, "vCPU_hours": 1.4, "longest_run": "Our DFT code, r²SCAN+rVV10 relaxation (33 atoms, 3×3×3 k-mesh, 9 steps): 2.4 min on 16 vCPUs (AMD EPYC)"}, {"method": "SCAN", "program": "VASP 6.6.1", "values": {"formation energy": -1.331}, "volume_above_measured_percent": 0.5}, {"method": "r²SCAN+rVV10, corrected for spin–orbit coupling", "program": "our DFT code", "structure_from": "r²SCAN+rVV10", "spin_orbit_shift_from": {"formation energy": "r²SCAN+rVV10+SOC in our DFT code"}, "values": {"formation energy": -1.38}, "vCPU_hours": 0.71, "longest_run": "Our DFT code, r²SCAN+rVV10+SOC single point with band energies (33 atoms, 3×3×3 k-mesh, bands at 9 k-points): 2.6 min on 16 vCPUs (Intel Xeon)"}, {"method": "r²SCAN, corrected for spin–orbit coupling", "program": "our DFT code", "structure_from": "r²SCAN", "spin_orbit_shift_from": {"formation energy": "r²SCAN+SOC in our DFT code"}, "values": {"formation energy": -1.313}, "vCPU_hours": 0.54, "longest_run": "Our DFT code, r²SCAN+SOC single point with band energies (33 atoms, 3×3×3 k-mesh, bands at 10 k-points): 2.0 min on 16 vCPUs (AMD EPYC)"}], "hybrid functionals": [{"method": "B3LYP", "program": "our DFT code", "values": {"formation energy": -1.358}, "volume_above_measured_percent": 7.4, "vCPU_hours": 4.9, "longest_run": "Our DFT code, B3LYP relaxation (33 atoms, 3×3×3 k-mesh, 8 steps): 10 min on 16 vCPUs (AMD EPYC)"}, {"method": "HSE06", "program": "our DFT code", "values": {"formation energy": -1.292}, "volume_above_measured_percent": 1.9, "vCPU_hours": 5.3, "longest_run": "Our DFT code, HSE06 relaxation (33 atoms, 3×3×3 k-mesh, 7 steps): 13 min on 16 vCPUs (AMD EPYC)"}, {"method": "HSE06", "program": "VASP 6.6.1", "values": {"formation energy": -1.296}, "volume_above_measured_percent": 1.7}, {"method": "HSE06+D3", "program": "our DFT code", "values": {"formation energy": -1.367}, "volume_above_measured_percent": -3.3, "vCPU_hours": 4.2, "longest_run": "Our DFT code, HSE06+D3 relaxation (33 atoms, 3×3×3 k-mesh, 7 steps): 8.4 min on 16 vCPUs (AMD EPYC)"}, {"method": "HSEsol", "program": "our DFT code", "values": {"formation energy": -1.357}, "volume_above_measured_percent": -2.2, "vCPU_hours": 7.5, "longest_run": "Our DFT code, HSEsol relaxation (33 atoms, 3×3×3 k-mesh, 7 steps): 24 min on 16 vCPUs (Intel Xeon)"}, {"method": "PBE0", "program": "our DFT code", "values": {"formation energy": -1.311}, "volume_above_measured_percent": 1.7, "vCPU_hours": 4.8, "longest_run": "Our DFT code, PBE0 relaxation (33 atoms, 3×3×3 k-mesh, 7 steps): 9.5 min on 16 vCPUs (AMD EPYC)"}, {"method": "r²SCAN0", "program": "our DFT code", "values": {"formation energy": -1.384}, "volume_above_measured_percent": -0.2, "vCPU_hours": 3.6, "longest_run": "Our DFT code, r²SCAN0 relaxation (33 atoms, 3×3×3 k-mesh, 7 steps): 8.3 min on 16 vCPUs (AMD EPYC)"}, {"method": "r²SCANh", "program": "our DFT code", "values": {"formation energy": -1.433}, "volume_above_measured_percent": 0.7, "vCPU_hours": 4.0, "longest_run": "Our DFT code, r²SCANh relaxation (33 atoms, 3×3×3 k-mesh, 7 steps): 10 min on 16 vCPUs (AMD EPYC)"}, {"method": "HSE06, corrected for spin–orbit coupling", "program": "our DFT code", "structure_from": "HSE06", "spin_orbit_shift_from": {"formation energy": "r²SCAN+SOC in our DFT code"}, "values": {"formation energy": -1.137}, "vCPU_hours": 3.3, "longest_run": "Our DFT code, HSE06+SOC single point with band energies (33 atoms, 2×2×2 k-mesh, bands at 3 k-points): 4.7 min on 32 vCPUs (AMD EPYC)"}]}, "without_a_value": [{"methods": ["AM05 in VASP"], "why": "It ran, and gave no value of this that we count. Its report says: Elemental O couldn't be calculated in AM05, so there is no formation energy."}, {"methods": ["r²SCAN-L in VASP"], "why": "Our set-up doesn't run it."}, {"methods": ["OFR2 in VASP"], "why": "Our set-up doesn't run it."}]}